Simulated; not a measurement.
{"property": "adsorption energy", "adsorbate": "Hf(NEtMe)4", "adsorbate_name": "tetrakis(ethylmethylamido)hafnium", "adsorbate_formula": "C12H32HfN4", "surface": "bare monoclinic HfO₂(-111)", "series": ["Adsorption of compounds of Hf on bare monoclinic HfO₂(-111), changing the ligands", "Adsorption of Hf(NEtMe)4 on bare oxides, changing the oxide", "Adsorption of Hf(NEtMe)4 on monoclinic HfO₂(-111), changing how the surface is ended"], "definition": "The energy of the slab with one adsorbate, less those of the relaxed clean slab and the free adsorbate, so that a negative one means binding. It has no zero-point, thermal or spin–orbit term.", "method": "Plane-wave PAW DFT, with a dipole correction and Gaussian smearing of 0.01 eV, extrapolated to none. r²SCAN+rVV10 relaxed the slabs at a cutoff of 570 eV with the Γ point. rev-vdW-DF2, RPBE-D3, HSE06-D3 and ωB97M-V are self-consistent single points on those structures, at 510 eV (570 for ωB97M-V). D3 is the dftd3 library's, with zero damping for RPBE and Becke–Johnson damping for HSE06. The free adsorbate is in a box, at Γ, relaxed from a conformer that the learned potential OrbMol chose. The DFT code's cutoffs are the middle of a smooth edge, and its single points have its search for lower electronic states. The slab's runs have no spin, and that with the adsorbate was tested for a magnetic state.", "slab": "The slab was cut from the bulk crystal, with 3 trilayers, of which the lowest is held. Its back is bare and relaxed. Its cell has 72 O and 36 Hf, and one adsorbate on one side, which is 0.76 per nm².", "search": "The learned potential PET-MAD with D3 and another learned potential proposed poses from 240 starts and 48 further moves. DFT took a few steps in 10 trials, and went on to relax 2. The search was for the whole molecule, and didn't look for its reactions, whose products may lie much lower. Starts were put in contact, so a barrier may lie between the gas and a structure here.", "known_errors": "Against 25 measured energies of small molecules on bare MgO, TiO₂ and ZnO, r²SCAN+rVV10 passed our check. It missed them by 0.12 eV on average (20% of their mean), always binding too strongly, and changes between like cases by 0.08 eV (23%). The other methods' errors in the energies were 9% in rev-vdW-DF2, 17% in RPBE-D3, 24% in HSE06-D3 and 19% in ωB97M-V. None of those adsorbates had Hf, so this case counts as unchecked. In 76 adsorptions of molecules on silicon and, less often, its oxide and nitride, mostly weak ones, the mean differences from our values corrected to CCSD(T) were 8% (0.05 eV) for r²SCAN+rVV10, 10% for rev-vdW-DF2, 12% for ωB97M-V, 15% for RPBE-D3 and 17% for HSE06-D3. In 70 random cases, two searches that were at least as thorough as this one differed by over 0.05 eV in five (by up to 1.2 eV, or about 50%), and in a sixth only one of them found a minimum with the molecule whole. So a lower structure is missed in a few per cent or more. In 25 cases, 1.3 to 2 times the area moved the energy by 0.02 eV on average (1%), and 0.19 at most. In 27 cases on nine crystalline faces, a slab half as thick again moved it by 0.01 eV on average (1%) and 0.08 at most, but on rutile TiO₂(110) the thickness moved it by up to 0.3 eV (12%).", "adsorption_energy_eV": {"r²SCAN+rVV10": -3.79, "rev-vdW-DF2": -3.05, "RPBE-D3": -3.0, "HSE06-D3": -4.02, "ωB97M-V": -4.17}, "agreement": "The 5 functionals agree on the sign. They span 1.17 eV, or 31% of r²SCAN+rVV10's value.", "log10_of_the_desorption_rate_per_s": {"about": "Only an estimate, which takes the binding energy for the barrier. Its prefactor of 1e16 per second is assumed, and could be off by two or three powers of ten. Each 0.1 eV of error in the energy is about another, and r²SCAN+rVV10 mostly binds too strongly, so the true rate is probably higher, and may lie outside the range. A reaction may come first.", "150 °C": {"r²SCAN+rVV10": -29, "range_over_the_functionals": [-34, -20]}, "300 °C": {"r²SCAN+rVV10": -17, "range_over_the_functionals": [-21, -10]}}, "in_r²SCAN+rVV10": {"geometry": {"about": "A bond here is a distance within 0.4 Å of the sum of two covalent radii, or 0.3 Å with H.", "binding": "Its Hf is bonded to 2 O of the surface; 2 of its N are each bonded to 1 Hf of the surface; 1 of its H is bonded to 1 Hf of the surface; 1 of its C is bonded to 1 Hf of the surface.", "bonds_to_the_surface": {"adsorbate Hf (which had bonds to 4 N) to surface O (which had bonds to 2 Hf)": {"ang": [2.15], "bond_index_ICOBI": [0.55]}, "adsorbate N (which had bonds to 2 C and 1 Hf) to surface Hf (which had bonds to 6 O)": {"ang": [2.3, 2.38], "bond_index_ICOBI": [0.46, 0.43]}, "adsorbate Hf (which had bonds to 4 N) to surface O (which had bonds to 3 Hf)": {"ang": [2.39], "bond_index_ICOBI": [0.3]}, "adsorbate H (which had bonds to 1 C) to surface Hf (which had bonds to 6 O)": {"ang": [2.24], "bond_index_ICOBI": [0.07]}, "adsorbate C (which had bonds to 1 C, 2 H and 1 N) to surface Hf (which had bonds to 6 O)": {"ang": [2.88], "bond_index_ICOBI": [0.09]}}, "height_of_its_lowest_N_over_the_outermost_O_ang": 1.12, "its_most_changed_bonds_free_and_adsorbed_ang": {"Hf–N": [[2.038, 2.299], [2.05, 2.239], [2.047, 2.089], [2.032, 2.055]], "C–N": [[1.45, 1.478], [1.451, 1.472], [1.452, 1.472], [1.448, 1.463]], "C–H": [[1.103, 1.119], [1.096, 1.083], [1.103, 1.091], [1.1, 1.09]]}, "largest_move_in_the_slab_but_for_H_ang": {"O": 0.28}, "shortest_distance_to_its_periodic_images_ang": 3.41}, "parts_of_the_energy_eV": {"straining_the_slab": 1.44, "straining_the_adsorbate": 2.79, "between_its_periodic_images_without_the_slab": -0.04, "joining_the_two_in_those_shapes": -7.98}, "rVV10's_term_within_the_whole_eV": -1.36, "bader_charges_e": {"net_on_the_adsorbate's_atoms": 0.09, "at_its_closest_bonds_before_and_after": {"surface O (which had bonds to 2 Hf)": [-1.25, -1.34], "adsorbate N (which had bonds to 2 C and 1 Hf)": [-1.27, -1.27], "adsorbate Hf (which had bonds to 4 N)": [2.41, 2.55], "surface O (which had bonds to 3 Hf)": [-1.39, -1.41]}}, "dipole_of_the_free_adsorbate_debye": 0.35, "shift_of_the_vacuum_level_on_adsorption_eV": -0.63, "other_relaxed_structures": [{"binding": "Its Hf is bonded to 2 O of the surface; 2 of its N are each bonded to 1 Hf of the surface.", "closest_bonds": ["adsorbate Hf (which had bonds to 4 N) to surface O (which had bonds to 2 Hf), 2.16 Å", "adsorbate N (which had bonds to 2 C and 1 Hf) to surface Hf (which had bonds to 6 O), 2.32 Å"], "energy_from_the_same_zero_eV": -3.51}], "structure": {"about": "In Å, from the slab's nearest atom, with z along the outward normal.", "cell_ang": [[11.87, 0.0, 0.0], [-4.945, 11.033, 0.0], [0.0, 0.0, 33.0]], "adsorbate": ["Hf -1.30 -0.73 1.55", "C 0.88 -3.83 2.49", "C 0.31 -3.42 1.13", "N -1.09 -2.97 1.05", "C -1.89 -3.87 1.91", "H 0.77 -3.03 3.22", "H 0.41 -4.73 2.86", "H 1.95 -4.03 2.36", "H 0.42 -4.36 0.54", "H 0.96 -2.64 0.72", "H -2.95 -3.71 1.77", "H -1.67 -4.93 1.66", "H -1.66 -3.74 2.97", "C 2.68 -0.76 2.87", "C 1.44 0.14 2.79", "N 0.17 -0.55 2.98", "C 0.01 -0.98 4.36", "H 2.65 -1.52 2.09", "H 2.78 -1.25 3.84", "H 3.58 -0.16 2.71", "H 1.53 0.95 3.53", "H 1.44 0.61 1.80", "H 0.86 -1.57 4.71", "H -0.87 -1.60 4.48", "H -0.08 -0.12 5.04", "C -1.12 2.57 3.44", "C -1.02 2.43 1.92", "N -1.90 1.41 1.32", "C -3.30 1.73 1.63", "H -0.88 1.62 3.93", "H -2.12 2.88 3.75", "H -0.41 3.32 3.78", "H -1.26 3.41 1.48", "H 0.01 2.20 1.64", "H -3.98 1.14 1.00", "H -3.52 2.78 1.44", "H -3.57 1.49 2.66", "C -3.55 -1.79 4.95", "C -3.31 -0.67 3.94", "N -3.07 -1.13 2.58", "C -4.31 -1.59 1.99", "H -4.45 -2.36 4.72", "H -3.67 -1.38 5.96", "H -2.72 -2.50 4.97", "H -2.46 -0.06 4.27", "H -4.19 0.00 3.96", "H -5.05 -0.78 1.88", "H -4.81 -2.38 2.58", "H -4.16 -2.04 1.00"], "nearest_atoms_of_the_slab": ["O 0.00 0.00 0.00", "Hf 1.10 -4.03 -1.57", "O -0.85 -4.64 -1.30", "Hf -1.50 1.25 -0.93", "O -2.57 3.11 -0.69", "Hf -2.00 -2.88 -1.14", "O -2.60 -0.76 -0.46", "O -3.25 -4.44 -0.54", "O -0.05 -2.26 -1.48", "O -6.17 -3.45 -0.09", "O -0.12 2.78 -0.98", "O -5.62 1.43 -1.21", "O -5.49 3.96 -0.10", "O 3.01 -0.68 -0.54", "O 3.00 -4.44 -0.67", "Hf -4.49 -0.37 -1.46", "O -4.03 -2.35 -1.95", "Hf -1.36 4.61 -1.29", "Hf -2.10 -6.26 -1.02", "Hf 1.17 -0.61 -1.59", "Hf -4.46 3.11 -1.56", "O -6.41 -0.88 -0.99", "O -3.26 1.18 -2.18", "O 2.34 -2.45 -2.24", "O 1.52 -5.99 -2.09", "Hf -5.08 -4.26 -1.52", "Hf 4.19 -2.57 -0.99", "O 0.67 5.10 -1.24"]}}, "orbital_levels_from_the_vacuum_eV": {"about": "A thin slab's edges differ from a thick crystal's, and may be those of either face. An empty level within 1.2 eV of the vacuum is left out.", "r²SCAN+rVV10": {"clean_slab_over_the_whole_zone": {"highest_filled": -6.84, "lowest_empty": -2.36}, "free_adsorbate": {"highest_filled": -4.68}, "clean_slab_on_the_mesh": {"highest_filled": -6.86, "lowest_empty": -2.3}, "with_the_adsorbate_on_the_mesh": {"highest_filled": -4.67, "lowest_empty": -1.73, "shares_of_those_on_the_adsorbate": [0.97, 0.03]}}, "HSE06": {"clean_slab_over_the_whole_zone": {"highest_filled": -7.52, "lowest_empty": -1.91}, "free_adsorbate": {"highest_filled": -5.32}, "with_the_adsorbate_on_the_mesh": {"highest_filled": -5.25, "lowest_empty": -1.35, "shares_of_those_on_the_adsorbate": [0.98, 0.06]}}}, "runs_below": "They are those on the slab with its adsorbate, and any that ran out of memory. The references' had like inputs, and are left out with their warnings. The first steps were stopped after six on purpose, which the DFT code can call a failure.", "run_times": ["relaxations with a learned potential, and not DFT (157 atoms): 32 s on one shared H100.", "search for poses with the learned potential PET-MAD-S 1.6.0 and D3 (157 atoms): 4,127 s on 16 vCPUs (AMD EPYC).", "r²SCAN+rVV10 first steps from several poses in the DFT code, 3 runs (157 atoms): 266 to 772 s each on 8 vCPUs (AMD EPYC).", "r²SCAN+rVV10 relaxation, 2 runs (157 atoms): 502 to 565 s each on 8 vCPUs (AMD EPYC).", "run in the DFT code that needed more memory, 2 runs: 298 to 364 s each on 8 vCPUs (AMD EPYC).", "r²SCAN+rVV10 single point, 2 runs (157 atoms): 203 to 271 s each on 16 vCPUs (AMD EPYC).", "rev-vdW-DF2 and RPBE single points (157 atoms): 89 s on 8 vCPUs (AMD EPYC).", "HSE06 single point (157 atoms): 25 s on one H200.", "ωB97M-V single point (157 atoms): 39 s on one H200."]}